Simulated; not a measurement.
{"formula": "KCuCl2", "space_group": "R-3m", "property": "phonon spectrum", "method": {"name": "harmonic phonons by finite displacements in r²SCAN+rVV10", "program": "Our DFT code for the forces and phonopy 4.13 for the interpolation, with our own scripts for the force constants and sums", "known_error": "In our tests of r²SCAN, 11 of 136 crystals with a measured structure had an imaginary mode, and in 7 crystals whose lowest mode was at 20i to 73i cm⁻¹, VASP's lay within 9 cm⁻¹ of it."}, "notes": ["The force constants are from frozen waves at 8 distinct wavevectors, on a superlattice that is at least 17 Å across.", "The LO–TO splitting is from Born charges and ε∞ found by perturbation theory in our DFT code with r²SCAN.", "The optical frequencies at Γ are without the shift of the longitudinal modes.", "The zone's boundary is listed only where a wave doubles the cell.", "The dispersion's lines are in the reciprocal axes of the conventional cell, and run from Γ up to the wave that doubles the primitive cell. A point with * is interpolated, which is least sure for the lowest branches, and can make a real mode imaginary. At ζ = 0 the longitudinal modes have their shift for that direction.", "A negative frequency is an imaginary one.", "Wavevectors q are in the reciprocal axes of the conventional cell.", "The remaining notes are on the crystal's structure and ground state.", "r²SCAN binds monovalent Cu in halides too weakly against divalent Cu and the metal, by 0.3 to 0.5 eV for each Cu atom in our tests against measurement. So it makes the real CuCl, CuBr and CuI unstable, and halides with less Cu too stable.", "r²SCAN+rVV10 puts Cu's and Ag's filled d levels too high, so such a compound's gap is typically 1 to 2 eV too narrow, and can close."], "caution": "Some of these results are doubtful; see the notes after them.", "structure": {"cell": {"a": 4.653, "c": 21.659}, "sites": [["K", "3a", 0, 0, 0], ["Cu", "3b", 0, 0, 0.5], ["Cl", "6c", 0, 0, 0.4036]], "relaxed_in": "r²SCAN+rVV10", "starting_structure": "a calculated one from the Alexandria database"}, "values": {"has_imaginary_modes": true, "most_imaginary_frequency_cm-1": -15, "most_imaginary_at": "q = (0, 1/2, 1)", "highest_frequency_cm-1": 425, "optical_frequencies_at_gamma_cm-1": [88, 88, 94, 94, 128, 161, 161, 323, 414], "highest_longitudinal_frequency_at_gamma_cm-1": 425, "frequencies_at_zone_boundary_cm-1": {"q = (0, 1/2, 1)": [-15, 20, 46, 84, 87, 94, 107, 145, 158, 164, 316, 416], "q = (0, 0, 3/2)": [-14, -14, 57, 57, 73, 125, 126, 126, 153, 153, 325, 425], "q = (1/2, 0, 1/2)": [18, 34, 50, 53, 63, 128, 134, 136, 151, 156, 318, 415]}, "dispersion_cm-1": {"(ζ, 0, 0)": {"ζ = 0": [0, 0, 0, 88, 88, 94, 94, 128, 161, 189, 323, 414], "ζ = 3/8*": [14, 17, 51, 66, 68, 115, 117, 139, 160, 162, 319, 415], "ζ = 3/4": [9, 26, 55, 63, 74, 103, 127, 132, 155, 168, 319, 419], "ζ = 9/8*": [8, 19, 55, 63, 67, 114, 121, 132, 159, 160, 322, 422], "ζ = 3/2": [-15, 20, 46, 84, 87, 94, 107, 145, 158, 164, 316, 416]}, "(ζ, ζ, 0)": {"ζ = 0": [0, 0, 0, 88, 88, 94, 94, 128, 161, 189, 323, 414], "ζ = 1/6*": [6, 22, 45, 69, 79, 99, 119, 132, 161, 171, 320, 414], "ζ = 1/4": [11, 39, 52, 57, 81, 98, 134, 138, 155, 161, 318, 415], "ζ = 1/3*": [-4, 45, 49, 62, 86, 100, 124, 142, 156, 159, 317, 416], "ζ = 1/2": [-15, 20, 46, 84, 87, 94, 107, 145, 158, 164, 316, 416]}, "(0, 0, ζ)": {"ζ = 0": [0, 0, 0, 88, 88, 94, 94, 148, 161, 161, 323, 425], "ζ = 3/8*": [-5, -5, 24, 78, 78, 104, 104, 145, 160, 160, 324, 425], "ζ = 3/4*": [-9, -9, 47, 67, 67, 115, 115, 138, 158, 158, 324, 425], "ζ = 9/8*": [-12, -12, 60, 60, 65, 123, 123, 130, 155, 155, 325, 425], "ζ = 3/2": [-14, -14, 57, 57, 73, 125, 126, 126, 153, 153, 325, 425]}}, "density_of_states": {"bin_width_cm-1": 25, "percent_of_modes": [10, 9, 15, 9, 12, 10, 16, 1, 0, 0, 0, 0, 8, 0, 0, 0, 8], "percent_imaginary": 1.6}, "mean_frequency_cm-1": null, "zero_point_energy_meV_per_atom": null, "vibrational_entropy_J_per_K_mol_atoms": null, "isochoric_heat_capacity_J_per_K_mol_atoms": null}, "ground_state": {"method": "r²SCAN+rVV10", "program": "our DFT code", "energy_above_hull_meV_per_atom": 110, "magnetic_order": "none"}, "notes_on_the_results": {"notes": ["There are imaginary modes at 2 of the 8 wavevectors that were calculated. The lowest calculated mode is 15i cm⁻¹ at q = (0, 1/2, 1). It has 45% of its kinetic energy on Cu, 30% on Cl and 25% on K. So the crystal would probably distort at 0 K, unless zero-point motion prevents it. Heat can make such a structure stable, which harmonic phonons can't show.", "The sums over the modes don't count as values, since they need every mode to be real. With every imaginary mode, which is 1.6% of all, taken as a real one of the same size, the sums over the zone give a mean frequency of 138 cm⁻¹, a zero-point energy of 25.6 meV per atom, and at 298 K an entropy of 45.7 and a heat capacity of 23.6 J/(K·mol of atoms). The lowest gap in the spectrum runs from 189 to 316 cm⁻¹."]}, "run_times": {"this_property": ["Our DFT code, r²SCAN+rVV10 single point, 7 runs (4 atoms, 256 k-points): 15 to 24 s each on 4 vCPUs (Intel Xeon), summing to 2.5 min.", "Our DFT code, r²SCAN+rVV10 single point, 27 runs: from 6 s (8 atoms, 128 k-points) to 40 s (16 atoms, 64 k-points) on 16 vCPUs, summing to 9.0 min.", "Our DFT code, r²SCAN DFPT permittivity and Born charges with their ground state (4 atoms, 108 k-points, further k-points of its own for the field's response): 19 s on 4 vCPUs (Intel Xeon).", "phonopy, phonon spectrum and thermal properties from given force constants (4 atoms): 2 s on 4 vCPUs (AMD EPYC).", "phonopy, phonon density of states from given force constants (4 atoms): 2 s on 4 vCPUs (AMD EPYC).", "phonopy, phonon dispersion from given force constants (4 atoms): 1 s on 4 vCPUs (AMD EPYC).", "Together these used 2.6 vCPU-hours."]}}